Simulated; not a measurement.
{"formula": "Rb3Np3ZrSe8", "space_group": "R-3m", "property": "Bader charges", "method": {"name": "r²SCAN+rVV10, with Bader's analysis of the density", "program": "our DFT code", "known_error": "In our tests on over 100 crystals, our DFT code's and VASP's mean charges of an element differed by 0.01 e in the median, and by about 0.3 e at most, in perchlorates, where our DFT code's match a calculation with all the electrons."}, "notes": ["A Bader charge is not an oxidation state: in a salt it's usually smaller, and in an alloy it also counts how the atoms share the space.", "Our own script averages the atoms' charges, and gives any maximum of the density on a bond between two like atoms of a non-metal or metalloid to those atoms.", "The values leave out spin–orbit coupling.", "The remaining notes are on the crystal's structure and ground state.", "A partly filled 5f shell has several states in r²SCAN, and a calculation can end in one that is up to 0.1 eV per atom above the lowest, with another gap and another ranking of the magnetic orders.", "The ground state's moments on neptunium are the spins alone, without the orbital moments that spin–orbit coupling brings. The real moments on neptunium, and their order, may be quite different, or they may vanish.", "r²SCAN puts the filled 5f levels of neptunium too high and the empty ones too low, so the real gap may be much wider than r²SCAN's.", "With spin–orbit coupling a gap in r²SCAN+rVV10 is usually too narrow, so it needn't be nearer the real one than the gap without.", "r²SCAN+rVV10 can choose the wrong magnetic order, or give one to a crystal that really has none."], "caution": "The crystal's structure or ground state is in some doubt; see the notes after the results.", "values": {"mean_charges_e": {"Rb": 0.8, "Np": 1.79, "Zr": 2.06, "Se": -1.23}, "mean_basin_volumes_Å3": {"Rb": 28.8, "Np": 22.3, "Zr": 14.0, "Se": 37.9}}, "structure": {"cell": {"a": 8.415, "c": 24.062}, "sites": [["Rb", "9d", 0.5, 0, 0.5], ["Np", "9e", 0.5, 0, 0], ["Zr", "3a", 0, 0, 0], ["Se", "6c", 0, 0, 0.2659], ["Se", "18h", 0.1559, 0.8441, 0.0636]], "relaxed_in": "r²SCAN+rVV10", "starting_structure": "a calculated one from the Alexandria database"}, "ground_state": {"method": "r²SCAN+rVV10", "program": "our DFT code", "energy_above_hull_meV_per_atom": 4, "magnetic_order": "ferromagnetic", "kind_of_order_is_decided_in_this_method": false}, "notes_on_the_results": {"notes": ["The basins leave out 4% of the cell, where the density is under 0.001 electrons per bohr³.", "The remaining notes are on the crystal's structure and ground state.", "The magnetic order is undecided, since the lowest states are too close to rank with confidence.", "The gap depends on the order: in r²SCAN+rVV10 and on the same k-points, another state, with opposed spins and no net moment, has a gap that is 0.08 eV wider."]}, "run_times": {"this_property": ["Our DFT code, r²SCAN+rVV10 single point with Bader charges (15 atoms, 98 k-points, spin-polarised): 7.8 min on 16 vCPUs (Intel Xeon)."]}}